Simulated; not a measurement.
{"formula": "Y4Sb3", "space_group": "I-43d", "property": "magnetic moments under pressure", "method": {"name": "r²SCAN+rVV10, from cells of slightly less and more volume with the shape and atoms relaxed, at 0 K", "program": "dft", "known_error": "In our tests of r²SCAN on three strongly magnetic metals, the net moment's fall with pressure was within 12% of the measured one in two of them, but three times too small in YFe₂, and in 29 crystals whose d ln m/d ln V was 1 or more, another meta-GGA found no magnetic order in half, and typically differed by a factor of two in the rest."}, "notes": ["The values leave out spin–orbit coupling."], "caution": "The crystal's structure or ground state is in some doubt; see the notes after the results.", "values": {"log_moment_slope_with_log_volume": 1.89, "hydrostatic_bulk_modulus_GPa": 69.0}, "structure": {"cell": {"a": 9.19}, "sites": [["Y", "16c", 0.0724, 0.0724, 0.0724], ["Sb", "12a", 0.375, 0, 0.25]], "relaxed_in": "r²SCAN+rVV10", "starting_structure": "a calculated one from the Materials Project"}, "ground_state": {"method": "r²SCAN+rVV10", "program": "dft", "energy_above_hull_meV_per_atom": 34, "magnetic_order": "ferromagnetic"}, "notes_on_the_results": {"notes": ["With 2% less and more volume (steps of 0.02 in ln V), and the shape and atoms relaxed, in the same magnetic order, the pressure changes by +1.43 and −1.33 GPa, which is a bulk modulus of 69.0 GPa.", "The integral of the spin density's size, which is 0.41 μB per atom, changes by −4.23% when squeezed and by +3.33% when stretched, so d ln m/d ln V is 1.89. The net moment changes by −0.105 and +0.080 μB per formula unit.", "The remaining notes are on the crystal's structure and ground state.", "DFT often gives a metal weak moments that the real one lacks, so this one's may not be real."]}, "run_times": {"this_property": ["r²SCAN+rVV10 relaxation in a fixed cell, 3 runs (14 atoms, 7×7×7 k-mesh, spin-polarised): from 26 s (1 step) to 45 s (2 steps) on 16 vCPUs (AMD EPYC), summing to 1.8 min."]}}